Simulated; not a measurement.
{"formula": "BaSr3Al8", "space_group": "R3m", "property": "Bader charges", "method": {"name": "r²SCAN, with Bader's analysis of the density", "program": "our DFT code", "known_error": "In our tests on over 100 crystals, our DFT code's and VASP's mean charges of an element differed by 0.01 e in the median, and by about 0.3 e at most, in perchlorates, where our DFT code's match a calculation with all the electrons."}, "notes": ["A Bader charge is not an oxidation state: in a salt it's usually smaller, and in an alloy it also counts how the atoms share the space.", "Our own script averages the atoms' charges, and gives any maximum of the density on a bond between two like atoms of a non-metal or metalloid to those atoms.", "Electrons between the atoms, as in an electride, count as an atom's unless the density has a maximum there."], "values": {"mean_charges_e": {"Ba": 0.94, "Sr": 1.22, "Al": -0.57}, "mean_basin_volumes_Å3": {"Ba": 26.3, "Sr": 19.7, "Al": 25.4}}, "structure": {"cell": {"a": 5.887, "c": 28.841}, "sites": [["Ba", "3a", 0, 0, 0], ["Sr", "3a", 0, 0, 0.125], ["Sr", "3a", 0, 0, 0.5003], ["Sr", "3a", 0, 0, 0.6252], ["Al", "3a", 0, 0, 0.3129], ["Al", "3a", 0, 0, 0.8122], ["Al", "9b", 0.1664, 0.8336, 0.3972], ["Al", "9b", 0.1668, 0.8332, 0.8947]], "relaxed_in": "r²SCAN", "starting_structure": "a calculated one from the Alexandria database"}, "ground_state": {"method": "r²SCAN", "program": "our DFT code", "energy_above_hull_meV_per_atom": 37, "magnetic_order": "none"}, "run_times": {"this_property": ["Our DFT code, r²SCAN single point with Bader charges (12 atoms, 338 k-points): 28 s on 4 vCPUs (AMD EPYC)."]}}